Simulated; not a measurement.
{"formula": "Rb2Pu2SnSe6", "space_group": "C2/m", "property": "band gap", "method": {"name": "HSE06, without phonons or spin–orbit coupling", "program": "dft", "known_error": "We have no test on such magnets, and in our tests on four magnetic dioxides of actinides HSE06 missed the measured gap by 0.3 eV on average."}, "notes": ["The least direct gap is taken within one spin.", "HSE06's band edges were sought on its k-mesh, at points where the ground state's bands lie at or near their edges, and where its own levels pointed to a narrower gap. So a place that symmetry doesn't fix is usually taken from those bands, and is only rough.", "HSE06 with spin–orbit coupling isn't set up here for magnets.", "Spin–orbit coupling, which is left out, splits a partly filled f shell, and may change this gap markedly.", "Coordinates of k are in the reciprocal axes of the conventional cell.", "The remaining notes are on the crystal's structure and ground state.", "A partly filled 5f shell has several states in r²SCAN, and a calculation can end in one that is up to 0.1 eV per atom above the lowest, with another gap and another ranking of the magnetic orders.", "r²SCAN puts the filled 5f levels of plutonium too high and the empty ones too low, which can close a gap, and then makes its magnetic order unreliable.", "r²SCAN+rVV10 can give a metal moments that are too large, or that the real one lacks, and can choose the wrong order."], "caution": "The crystal's structure or ground state is in some doubt; see the notes after the results.", "structure": {"cell": {"a": 7.303, "b": 12.413, "c": 8.401, "beta": 107.13}, "sites": [["Rb", "4g", 0, 0.1711, 0], ["Pu", "4h", 0, 0.3322, 0.5], ["Sn", "2c", 0, 0, 0.5], ["Se", "4i", 0.2452, 0, 0.3105], ["Se", "8j", 0.2263, 0.158, 0.694]], "relaxed_in": "r²SCAN+rVV10", "starting_structure": "a calculated one from the Alexandria database"}, "values": {"band_gap_eV": 0.76, "gap_type": "indirect", "valence_top_at": "Γ", "conduction_bottom_at": "near k = (0.32, 1, −0.16)", "least_direct_gap_eV": 0.99, "least_direct_gap_at": "Γ", "band_gap_with_spin_orbit_eV": null}, "ground_state": {"method": "r²SCAN+rVV10", "program": "dft", "energy_above_hull_meV_per_atom": 59, "band_gap_eV": 0.0, "band_gap_with_spin_orbit_eV": 0.0, "magnetic_order": "ferromagnetic", "kind_of_order_is_decided_in_this_method": false}, "notes_on_the_results": {"notes": ["Both edges belong to the majority spin.", "The structure was relaxed as a metal's, since r²SCAN+rVV10 leaves it no gap.", "The remaining notes are on the crystal's structure and ground state.", "The ground state's moments on plutonium are the spins alone, without the orbital moments that spin–orbit coupling brings. The real moments on plutonium, and their order, may be quite different, or they may vanish.", "The magnetic order is undecided, since the lowest states are too close to rank with confidence.", "The ground state's bands, in r²SCAN+rVV10, touch or overlap only slightly, and that functional can close a real gap.", "Spin–orbit coupling takes the ground state's density of states at the Fermi level from 0.05 to 0.34 per eV per atom."]}, "run_times": {"this_property": ["HSE06 single point with band energies, 2 runs (11 atoms, 45 k-points, spin-polarised): 16 min (bands at 5 k-points) and 28 min (bands at 8 k-points) on 16 vCPUs (Intel Xeon).", "HSE06 single point with band energies (11 atoms, 45 k-points, bands at 8 k-points, spin-polarised): 9.1 min on 32 vCPUs (Intel Xeon).", "PBEsol+U single point, 2 runs (11 atoms, 8 k-points, spin-polarised): 24 to 65 s each on 4 vCPUs (Intel Xeon).", "PBEsol+U search for the lowest filling of the orbitals (11 atoms, 8 k-points, spin-polarised, light settings): 3.9 min on 4 vCPUs (Intel Xeon).", "Together these used 17 vCPU-hours."]}}